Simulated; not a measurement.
{"formula": "Rb2HgPdF6", "space_group": "Fm-3m", "property": "magnetic ground state among collinear orders", "method": {"name": "r²SCAN", "program": "dft", "known_error": "On insulators without a U in our tests, it told rightly whether a magnet has a net moment or is an antiferromagnet in 124 of 135, missed measured ordered moments by 0.4 μB on average, and gave an order to 9 of 22 that really have none. Its competing phases and elements may have used any of our builds. Put on one zero, their energies agreed within 0.13 meV per atom in nine of ten, but about one magnetic run in fifty ended in another state."}, "notes": ["The moments are spins alone, and a site's is that within a sphere whose radius is about 0.4 of its atom's shortest bond.", "The values with spin–orbit coupling rest on a further run, with no atom moved and the spins started along c. All the others leave it out."], "caution": "Some of these results are doubtful; see the notes after them.", "values": {"magnetic_order": "antiferromagnetic", "kind_of_order_is_decided_in_this_method": true, "net_moment_μB_per_formula_unit": 0.0, "site_moments_μB": {"Pd": [1.32, -1.32], "F": [0.05, -0.05]}, "with_spin_orbit": {"sizes_of_spin_moments_μB": {"Pd": 1.31}}, "without_it_on_the_same_k_points": {"sizes_of_spin_moments_μB": {"Pd": 1.32}}, "list_of_orders": [{"order": "the ground state's order (spins opposed in 2/3 of the Pd–Pd pairs at 6.26 Å)", "energy_meV_per_magnetic_atom": -62}, {"order": "spins opposed in half of the Pd–Pd pairs at 6.26 Å", "energy_meV_per_magnetic_atom": -42}, {"order": "parallel spins", "energy_meV_per_magnetic_atom": 0}, {"order": "no moments", "energy_meV_per_magnetic_atom": 588}]}, "structure": {"cell": {"a": 8.848}, "sites": [["Rb", "8c", 0.25, 0.25, 0.25], ["Hg", "4a", 0, 0, 0], ["Pd", "4b", 0.5, 0.5, 0.5], ["F", "24e", 0.257, 0, 0]], "relaxed_in": "r²SCAN", "starting_structure": "a calculated one from the Materials Project"}, "ground_state": {"method": "r²SCAN", "program": "dft", "energy_above_hull_meV_per_atom": 18}, "notes_on_the_results": {"notes": ["By their coarse meshes of k-points, the list's energies can be several meV off.", "Spins are opposed in 2/3 of the Pd–Pd pairs at 6.26 Å and in none at 8.85 Å. The spins form alternating (100) layers, 4.4 Å apart. With its spins parallel, the net moment is 2.00 μB per formula unit, which counts the spin outside the spheres too.", "This is the lowest state found from four collinear starts. The list's distances and energies, per Pd, are from rougher runs with fewer k-points, on the structure relaxed from parallel spins. With the two compared states relaxed and with the full k-points, this state lies 64 meV per Pd below parallel spins. In the list, the state at +588 is a metal.", "In its magnetic order, a distortion strains the crystal by up to 0.4%, which is averaged out in the structure that is given.", "Without a U, the gap in r²SCAN of a compound with moments on an open d shell can be several times too narrow."]}}